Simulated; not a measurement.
{"film": "amorphous InGaZnO₄ of low density (5.24 g/cm³)", "defect": "one added F", "series": "Added F atoms in amorphous InGaZnO₄ of low density (5.24 g/cm³), from site to site", "method": "Plane-wave PAW DFT in our DFT code, at the one k-point (¼, ¼, ¼) and at the film's own fixed lattice. r²SCAN found the structures, with the middle of a smooth cutoff at 330 eV in the searches and then at 540 eV. HSE06, DD-PBE0 and HISS are single points at those structures, at 510 eV. DD-PBE0 has 1/ε∞ = 0.307 of exact exchange, by the film's calculated ε∞, and HISS is a double range-separated hybrid. An even number of electrons was relaxed without spin, and then tested for a lower magnetic state in r²SCAN, but not in the hybrids. \"HSE06, relaxed\" is no single point, but has each structure converged again in HSE06. At each charge DFT relaxed starting structures about the site. Where a first round of those gave a form of the wanted sort, with an even number of electrons, a learned potential proposed more. The lowest form of that sort was taken, which needn't be the lowest in the cell. Where hops were searched, it then settled, step by step, into any lower minimum that it reaches with its charge kept, either over less than 0.2 eV or, if that minimum is no hop away, by a way no higher than its lowest hop. The film wasn't annealed about it. Only the ion F⁻ was searched, between the film's atoms or in the place of an O that it pushes out. The first starts lay within about 3.5 Å of the chosen O, and were followed wherever they relaxed to. A formation energy has the Fermi level at the same method's conduction edge, counts F from ½F₂ at rest, and has Kumagai and Oba's correction for a charge's images. The edges are from a 2×2×2 mesh through Γ. Electrons that spread over more than a quarter of the atoms are the band's, and give no value. Atoms' charges and spins, lengths and harmonic wavenumbers are r²SCAN's, the last with all but the defect's own atoms held. A free energy adds the ideal gases, those atoms' modes and an O₂'s spin states, less the chosen O's three modes for each O of the film that those atoms include or replace, and no other change in the film's vibrations or edges. To see whether the glass itself had relaxed, each of r²SCAN's forms was undone and relaxed, which can miss a gain. A form one hop away wasn't, and may include one. It's the end of a hop that was recorded, and others may end lower. In, Ga and Zn count as bonded to O, F or N within 2.65, 2.35 and 2.5 Å, and to Cl within 0.35 more. Two anions are bonded within 2.1 Å, or 2.3 with Cl. A metal's count of O leaves out an added O₂. Its bond to O is broken or made if it passes that length by 0.15 Å on both sides. Coordinates are in Å from the middle of the defect's anions, or from the O that has most of a lone hole, as are a form's distances to the chosen site and to other forms. The film's change leaves out any atom that is added or taken out, with its bonds.", "film's_making": "The film is modelled by 8 cubic, periodic and stoichiometric cells of 168 atoms, with no surface and no hydrogen of their own. A learned potential cooled each from a melt, at 10 K/ps from 1,900 to 700 K, in a swollen box that it then released, which left it less dense, with wider voids. r²SCAN relaxed the cells to zero pressure, though a cube keeps a shear stress of about 1 GPa, and aged them: it put a vacancy (neutral, and +2) or a proton at each O, or a hydride beside each metal atom, relaxed, undid that and relaxed again, and kept any form that was over 0.04 eV lower with no O–O or metal–metal bond. A wider search can still find lower ones. A sputtered or ALD film isn't made so, and its structure may differ.", "known_errors": "At 30 sites of ten such defects in three compositions, r²SCAN's search was repeated with up to twice the starts and other random shakes. Of their 55 forms, 51 kept their energy within 0.05 eV. The other four differed by 0.3 to 0.5 eV (20 to 35% of r²SCAN's mean gap), two each way, so a search can miss a lower form. In cells four times as large, relaxed again in r²SCAN at the lower cutoff and with no new search, 55 formation energies moved by 0.13 eV, and 39 levels by 0.12 (root mean squares; both about 9% of that gap). Those of charged added O, of two holes and of two trapped electrons moved by up to 0.5. At the same structures, 16 r²SCAN levels differed in VASP by 0.04 eV, and 47 formation energies by 0.08 (root mean squares; 3 and 6% of that gap).", "lab_check": "No energy or level of this defect in an amorphous film was compared with a measurement, so those and their trends with composition are unchecked. In crystals, the enthalpies of making ZnF₂ and GaF₃ from their metals' oxides and F₂, with O₂ given off, were compared with measured ones, at 298 K and with r²SCAN's harmonic modes. HSE06's were 2.5% off (0.05 eV for each F; a root mean square), within our bar of 0.2 eV, r²SCAN's and DD-PBE0's 3%, and HISS's 6%. HSE06's gap of amorphous InGaZnO₄ is 21% under measured ones, and DD-PBE0's and HISS's are 8 to 9% over.", "cell": {"atoms": "In24 Ga24 Zn24 O96", "side_Å": 13.5, "film's_density_g/cm³": 5.24}, "site": "cell 4, site 124, an O that was chosen at random, apart from its cell's others, though its defect then led to a lower form of the cell", "cell's_gap_eV": {"r²SCAN": 1.59, "HSE06": 2.7, "DD-PBE0": 3.95, "HISS": 3.58, "HSE06, relaxed": 2.76}, "calculated_static_permittivity_in_the_correction": 10.0, "charges": [{"charge": "−1", "starting_structures": "45", "it_is": "a fluoride ion", "its_anions": [{"atom": "F", "its_metals_(and_how_many_O_each_has)": "Zn at 2.05 Å (4 O), In at 2.18 Å (4 O)", "Bader_charge_e": -0.79}], "from_the_chosen_site_Å": 5.38, "film's_change": {"furthest_move": "In by 0.38 Å"}, "atoms_within_3.5_Å_xyz": "F 0.00 0.00 0.00; Zn 0.60 -0.49 -1.90; In 1.96 0.31 0.90; O 2.38 -0.75 -0.92; In -2.69 -0.55 -0.55; O -2.27 1.60 -0.36; O 0.92 0.17 2.69; O -1.58 -0.97 -2.23; Zn -1.19 2.73 0.73; O 0.31 0.94 -3.10; Zn -0.98 -2.84 -1.68; O 0.45 -3.44 -0.01; O 2.93 1.86 -0.10; O -1.04 -2.32 2.39", "its_own_atoms'_wavenumbers_cm⁻¹": [324, 309, 116], "formation_energy_eV": {"r²SCAN": -3.66, "HSE06": -3.69, "DD-PBE0": -4.29, "HISS": -4.34, "HSE06, relaxed": -3.7}, "of_which_the_images'_correction_in_r²SCAN_eV": 0.15, "to_add_for_a_free_energy_eV": {"against": "1 bar of F₂", "100 °C": 0.31, "250 °C": 0.42}}], "notes": ["Adding this defect and undoing it lowered the cell by 0.22 eV in r²SCAN, so the search began again from the lower cell, in which the chosen O may have moved, and all values are counted from that."], "note_on_the_runs": "A run of rough relaxations has up to four, with the time of all and the steps of the longest.", "run_times": ["rough r²SCAN relaxations of a search, in our DFT code, 29 runs (168 to 169 atoms): 81 to 2,673 s each on 4 vCPUs (AMD EPYC, Intel Xeon).", "relaxations with a learned potential, and not DFT, 2 runs (169 atoms): 4 to 7 s each on one shared H100.", "r²SCAN relaxation and single point, in our DFT code, 3 runs (168 to 169 atoms): 207 to 337 s each on 8 vCPUs (AMD EPYC, Intel Xeon).", "single points in HSE06, DD-PBE0, HISS, with the search for lower states, in our DFT code, 3 runs (168 to 169 atoms): 43 to 63 s each on one H100.", "HSE06 relaxation and single point, in our DFT code, 3 runs (168 to 169 atoms): 25 to 29 s each on one H100.", "r²SCAN force constants by finite differences, in our DFT code, 4 runs (168 to 169 atoms): 287 to 604 s each on 8 vCPUs (AMD EPYC, Intel Xeon).", "the molecule F₂ in each method, with its modes, in our DFT code (2 atoms): 117 s on 8 vCPUs (AMD EPYC).", "rough r²SCAN relaxations of a search, in our DFT code (168 atoms): 11 s on one H200.", "single points in r²SCAN, HSE06, DD-PBE0, HISS, with the search for lower states, in our DFT code (168 atoms): 152 s on one H100.", "single points in HSE06, with the search for lower states, in our DFT code (168 atoms): 41 s on one H100.", "r²SCAN relaxation and single point, in our DFT code (168 atoms): 18 s on one H200."]}